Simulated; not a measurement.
{"formula": "Sr3Cu2O7", "space_group": "I4/mmm", "property": "plasma frequency and Fermi velocity", "method": {"name": "r²SCAN", "program": "The DFT code and BoltzTraP2 26.3.1", "known_error": "In our tests on 28 metals, its plasma frequencies missed the measured ones by 13% in the median and were mostly too high, most of all in the magnets Fe and FeSn, at 1.7 and 2.6 times the measured."}, "notes": ["BoltzTraP2 interpolated the bands from 335 irreducible k-points. The sums over the Fermi surface are at 300 K, without spin–orbit coupling. The plasma frequency is Drude's, unscreened. All electrons are taken to have one mean free path λ, which isn't calculated. Correlations that make electrons heavier are left out.", "These are the figures of the magnetic order that is given, and can change much with that order.", "The remaining notes are on the crystal's structure and ground state.", "Without a U, r²SCAN can turn an insulating oxide or halide with moments into a metal.", "r²SCAN can give a metal moments that are too large, or that the real one lacks, and can choose the wrong order."], "caution": "The crystal's structure or ground state is in some doubt; see the notes after the results.", "structure": {"cell": {"a": 3.853, "c": 19.786}, "sites": [["Sr", "2a", 0, 0, 0], ["Sr", "4e", 0, 0, 0.1809], ["Cu", "4e", 0, 0, 0.4027], ["O", "2b", 0, 0, 0.5], ["O", "4e", 0, 0, 0.3071], ["O", "8g", 0, 0.5, 0.0949]], "relaxed_in": "r²SCAN", "starting_structure": "a calculated one from the Alexandria database"}, "values": {"plasma_frequency_eV": 3.49, "rms_fermi_velocity_1e5_m_per_s": 3.85, "resistivity_times_mean_free_path_1e-16_ohm_m2": 19.5, "lowest_plasma_frequency_eV": 0.94, "highest_plasma_frequency_eV": 4.22, "resistivity_times_mean_free_path_along_best_axis_1e-16_ohm_m2": 13.6, "resistivity_times_mean_free_path_along_worst_axis_1e-16_ohm_m2": 144, "spin_polarisation_of_current_percent": 4}, "ground_state": {"method": "r²SCAN", "program": "dft", "energy_above_hull_meV_per_atom": 75, "magnetic_order": "ferromagnetic", "kind_of_order_is_decided_in_this_method": false}, "notes_on_the_results": {"notes": ["The plasma frequency is 4.22 eV in the ab plane and 0.94 along c, with a root mean square of 3.49.", "The resistivity times λ is 13.6 × 10⁻¹⁶ Ω m² in the ab plane and 144 along c, with a harmonic mean of 19.5.", "The mean plasma frequency is 2.51 eV for the majority spin and 2.42 eV for the minority spin, which add in squares. In these sums the two spins have 0.11 and 0.28 states per eV and atom, with root-mean-square velocities of 5.30 and 3.13 × 10⁵ m/s. With one relaxation time, the current's spin polarisation is 4%, in favour of the majority spin.", "The remaining notes are on the crystal's structure and ground state.", "The magnetic order is undecided, since the lowest states are too close to rank with confidence."]}, "run_times": {"this_property": ["r²SCAN single point with band energies, 5 runs (12 atoms, 675 k-points, spin-polarised): from 17 s (bands at 65 k-points) to 41 s (bands at 335 k-points) on 16 vCPUs, summing to 2.3 min.", "BoltzTraP2, band interpolation and Boltzmann transport, 3 runs (12 atoms, 16 bands): from 12 s (65 irreducible k-points) to 15 s (335 irreducible k-points) on 4 vCPUs (AMD EPYC), summing to 41 s.", "Together these used 40 vCPU-minutes."]}}